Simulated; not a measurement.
{"formula": "FrCrV2O7", "space_group": "P2/c", "property": "band gap", "method": {"name": "HSE06, without phonons or spin–orbit coupling, but for the values that name the coupling", "program": "dft", "known_error": "In our tests on 44 magnetic insulators of 3d metals, HSE06 missed the measured gap, mostly an edge of absorption, by 0.7 eV on average, and was usually too wide."}, "notes": ["The least direct gap is taken within one spin.", "Excitations within a partly filled d shell can absorb light far below this gap.", "That is with the moments along c, and is only an estimate, since a magnet's band edges may be other states in the two methods.", "Coordinates of k are in the reciprocal axes of the conventional cell.", "The remaining notes are on the crystal's structure and ground state.", "Nearly all the compounds of Fr from which the hull is built are copies of like elements' compounds, so a missing competing phase is likelier than usual.", "r²SCAN+U can choose the wrong magnetic order, or give one to a crystal that really has none."], "caution": "The crystal's structure or ground state is in some doubt; see the notes after the results.", "values": {"band_gap_eV": 3.13, "gap_type": "between opposite spins", "valence_top_at": "zone-boundary point k = (0, 0.5, 0.5)", "conduction_bottom_at": "zone-boundary point k = (0.5, 0.5, 0)", "least_direct_gap_eV": 3.29, "least_direct_gap_at": "Γ", "band_gap_with_spin_orbit_eV": 3.13, "sizes_of_the_largest_moments_within_atomic_spheres_μB": {"Cr": 2.41}}, "structure": {"cell": {"a": 9.052, "b": 4.899, "c": 6.906, "beta": 100.12}, "sites": [["Fr", "2e", 0, 0.3723, 0.25], ["Cr", "2b", 0.5, 0.5, 0], ["V", "4g", 0.3446, 0.0041, 0.1268], ["O", "2f", 0.5, 0.714, 0.25], ["O", "4g", 0.1804, 0.1202, 0.6287], ["O", "4g", 0.3131, 0.32, 0.0265], ["O", "4g", 0.398, 0.1586, 0.3906]], "relaxed_in": "r²SCAN+U (U = 1 eV on Cr and 1 eV on V)", "starting_structure": "a guess, made by putting other elements into another crystal's structure, with its cell estimated from like compounds, by learned potentials and a fit to DFT's volumes"}, "ground_state": {"method": "r²SCAN+U", "program": "dft", "energy_above_hull_meV_per_atom": 15, "band_gap_eV": 1.88, "band_gap_with_spin_orbit_eV": 1.88, "magnetic_order": "ferromagnetic", "kind_of_order_is_decided_in_this_method": false}, "notes_on_the_results": {"notes": ["The valence top is in the majority spin, and the conduction bottom in the other.", "Spin–orbit coupling doesn't change the gap in r²SCAN+U on this structure, and so is taken not to change HSE06's.", "The remaining notes are on the crystal's structure and ground state.", "The magnetic order is undecided, since the lowest states are too close to rank with confidence."]}, "run_times": {"this_property": ["HSE06 single point with band energies (22 atoms, 24 k-points, bands at 8 k-points, spin-polarised): 25 s on 32 vCPUs (AMD EPYC)."]}}